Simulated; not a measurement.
{"formula": "La6Al7", "space_group": "R-3m", "property": "relaxed structure and formation energy", "method": {"name": "r²SCAN", "program": "dft", "known_error": "On alloys and other crystals with few anions or none in our tests, it missed measured formation enthalpies by 0.05 eV per atom and volumes by 1.5% on average. Its competing phases and elements may have used any of our builds. Put on one zero, their energies agreed within 0.13 meV per atom in nine of ten, but about one magnetic run in fifty ended in another state."}, "notes": ["A learned potential took the relaxation's first steps, and DFT finished it. No distortion of lower symmetry was looked for, except any that an order of spins or orbitals brings, so the crystal may be unstable against one.", "The hull is built from a list of measured and predicted phases of these elements, in the same method. Most of those were relaxed by a learned potential and then loosely by DFT, which in a few left the potential's cell as it was.", "The states at the Fermi level are averaged over about 0.1 eV.", "A label such as La1 counts that element's sites, in the structure's order.", "The formation energy is relative to double hcp La and fcc Al.", "Our list of phases has no other structure of this formula, so none was compared."], "caution": "Some of these results are doubtful; see the notes after them.", "structure": {"cell": {"a": 5.861, "c": 33.089}, "sites": [["La", "6c", 0, 0, 0.1646], ["La", "6c", 0, 0, 0.3537], ["La", "6c", 0, 0, 0.4467], ["Al", "3a", 0, 0, 0], ["Al", "18h", 0.1643, 0.8357, 0.7363]], "relaxed_in": "r²SCAN", "before_relaxation": {"source": "a calculated one from the Alexandria database", "space_group": "R-3m", "cell": {"a": 5.856, "c": 33.048}, "sites": [["La", "6c", 0, 0, 0.1644], ["La", "6c", 0, 0, 0.3537], ["La", "6c", 0, 0, 0.4466], ["Al", "3a", 0, 0, 0], ["Al", "18h", 0.1641, 0.8359, 0.7369]]}}, "values": {"formation_energy_eV_per_atom": -0.417, "energy_above_hull_meV_per_atom": 66, "cohesive_energy_eV_per_atom": 4.17, "band_gap_eV": 0.0, "states_at_fermi_level_per_eV_per_atom": 0.57, "unenhanced_sommerfeld_coefficient_mJ_per_K2_per_mol_of_atoms": 1.35, "density_g_per_cm3": 5.17, "volume_Å3_per_atom": 25.24, "magnetic_order": "ferromagnetic", "kind_of_order_is_decided_in_this_method": false, "net_moment_μB_per_formula_unit": 0.48, "dimensions_of_bonding": 3, "is_polar": false, "nearest_neighbours_Å": {"Al–Al": 2.87, "La–La": 3.08}, "neighbours": {"La1": "9 La (3 at 3.39, 3 at 3.79 and 3 at 3.85 Å) and 6 Al (3 at 3.58 and 3 at 3.68 Å)", "La2": "4 La (1 at 3.08 and 3 at 3.64 Å) and 12 Al (6 at 3.35, 3 at 3.41 and 3 at 3.45 Å)", "La3": "8 La (1 at 3.08 and 7 at 3.53 to 3.85 Å) and 6 Al at 3.27 Å", "Al1": "6 Al at 2.87 Å and 6 La at 3.45 Å [icosahedron]", "Al2": "5 Al (1 at 2.87, 2 at 2.89 and 2 at 2.97 Å) and 7 La at 3.27 to 3.68 Å [icosahedron]"}, "lowest_mixture_of_other_formulas": [{"formula": "LaAl", "space_group": "Cmcm", "share_of_atoms": 0.769, "formation_energy_eV_per_atom": -0.466, "structure_is_from": "the Materials Project"}, {"formula": "LaAl2", "space_group": "Fd-3m", "share_of_atoms": 0.231, "formation_energy_eV_per_atom": -0.541, "structure_is_from": "the Materials Project"}], "energy_above_that_mixture_meV_per_atom": 66}, "notes_on_the_results": {"notes": ["The relaxed crystal is itself among the listed phases, one from Alexandria.", "The magnetic order is undecided, since the lowest states are too close to rank with confidence. DFT often gives a metal weak moments that the real one lacks, so this one's may not be real."]}, "run_times": {"relaxation_and_ground_state": ["The learned potential PET-MAD, first guess at the structure, which DFT may not use (13 atoms): 15 s on 4 vCPUs (AMD EPYC).", "r²SCAN single point, 6 runs (13 atoms): from 8 s (108 k-points, light settings) to 61 s (108 k-points, spin-polarised, light settings) on 4 vCPUs (AMD EPYC), summing to 2.6 min.", "r²SCAN single point, 5 runs: from 11 s (13 atoms, 338 k-points) to 21 s (26 atoms, 64 k-points, spin-polarised, light settings) on 16 vCPUs (AMD EPYC), summing to 81 s.", "r²SCAN relaxation (13 atoms, 196 k-points, spin-polarised, 5 steps): 20 s on 16 vCPUs (AMD EPYC).", "r²SCAN single point with band energies (13 atoms, 338 k-points, bands at 94 k-points, spin-polarised): 36 s on 16 vCPUs (AMD EPYC).", "Together these used 48 vCPU-minutes."]}}